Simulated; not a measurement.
{"formula": "Gd0.5La1.5CuO4", "space_group": "I4/mmm", "property": "random alloy", "of": {"alloy": "(Gd1-xLax)2CuO4", "x": 0.75}, "method": {"name": "r²SCAN on a special quasirandom cell of 56 atoms, at 0 K and without the entropy of mixing; the gap is HSE06's without spin–orbit coupling, from that cell's highest filled level to its lowest empty one", "program": "The DFT code, and icet 4.0 for the arrangement", "known_error": "In our tests on nine magnetic oxides of copper, HSE06's gap was always wider than the measured one, by 1.4 eV on average."}, "notes": ["The gap is that of one small arrangement, whose outermost levels may lie on a few atoms, so it can differ in a larger cell.", "Without a U, r²SCAN's gap in a compound with moments on an open d shell can be several times too narrow, or missing.", "HSE06 can hold up the moments of an open d shell, and open a false gap in a compound that is really a metal, or make a real gap far too wide.", "r²SCAN can choose the wrong magnetic order for an end member, or give one to a crystal that really has none.", "The cell holds only 4 Gd atoms, so it is a rough stand-in for a random alloy.", "The distances are means over each shared site's 4 nearest atoms."], "structure": {"cell": {"a": 3.965, "c": 12.438}, "sites": [[{"Gd": 0.25, "La": 0.75}, "4e", 0, 0, 0.3511], ["Cu", "2a", 0, 0, 0], ["O", "4c", 0, 0.5, 0], ["O", "4d", 0, 0.5, 0.25]], "relaxed_in": "r²SCAN", "starting_structure": "one between the relaxed Gd2CuO4 and La2CuO4, both begun in the structure of Gd2CuO4, which is a calculated one from the Materials Project"}, "values": {"band_gap_eV": 2.29, "mixing_energy_meV_per_atom": 5.8, "interaction_parameter_eV_per_shared_site": 0.107, "formation_energy_eV_per_atom": -2.869, "net_spin_moment_μB_per_atom": 0.0, "mean_sizes_of_spin_moments_in_atomic_spheres_μB": {"Gd": 6.85, "Cu": 0.48}, "density_g_per_cm3": 7.04, "volume_Å3_per_atom": 13.97, "volume_above_vegards_law_percent": 0.1, "mean_nearest_neighbour_distances_Å": {"Gd–O": 2.28, "La–O": 2.37}}, "ground_state": {"method": "r²SCAN", "program": "dft", "energy_above_hull_meV_per_atom": 6}, "notes_on_the_results": {"notes": ["By a learned potential, Gd2CuO4 would distort in this structure and gain 7 meV per atom. Its energy and volume leave that out, while the alloy's cell was free to distort, so the mixing energy may be too low, and the departure from Vegard's law may be the distortion's.", "The cell's spins were started in the antiferromagnetic order that was found for Gd2CuO4. No other start was tried, so a lower state may exist, and a real alloy's spins may be disordered. The mixing energy is taken from each end member's own lowest state, which for La2CuO4 is antiferromagnetic.", "The structure is the supercell's average, in Gd2CuO4's symmetry, and the atoms lie up to 0.11 Å from its sites. A learned potential took the relaxation's first steps, and DFT finished it.", "The formation energy is relative to ferromagnetic hcp Gd, double hcp La, fcc Cu and O₂ molecules.", "Another structure of this formula, one built by analogy with a form of La₃NdCu₂O₈, in space group P4mm, lies 1 meV per atom below the crystal, which counts as a tie, and has nearly the same volume."]}, "run_times": {"this_property": ["r²SCAN single point, 18 runs: from 5 s (7 atoms, 288 k-points, light settings) to 19 s (7 atoms, 972 k-points, spin-polarised) on 4 vCPUs (AMD EPYC), summing to 3.5 min.", "r²SCAN single point, 6 runs (spin-polarised): from 6 s (14 atoms, 144 k-points, light settings) to 3.5 min (56 atoms, 72 k-points) on 16 vCPUs (AMD EPYC), summing to 4.4 min.", "r²SCAN relaxation, 5 runs (spin-polarised): from 9 s (7 atoms, 400 k-points, 6 steps) to 4.4 min (56 atoms, 36 k-points, 7 steps) on 16 vCPUs (AMD EPYC), summing to 5.3 min.", "r²SCAN relaxation, 2 runs (7 atoms, 400 k-points): 12 s (4 steps) and 16 s (6 steps) on 4 vCPUs (AMD EPYC).", "r²SCAN single point with band energies, 7 runs (spin-polarised): from 12 s (14 atoms, 200 k-points, bands at 51 k-points) to 13 min (56 atoms, 72 k-points, bands at 126 k-points) on 16 vCPUs (AMD EPYC), summing to 20 min.", "The learned potential PET-MAD, first guess at the structure, which DFT may not use (7 atoms): 11 s on 4 vCPUs (Intel Xeon).", "The learned potential PET-OMat, relaxations of the shaken end members, with the choice of their supercell (56 atoms): 35 s on 4 vCPUs (Intel Xeon).", "icet and the learned potential PET-OMat, search for a special quasirandom structure, and its relaxation to start DFT from (56 atoms): 29 s on 4 vCPUs (Intel Xeon).", "HSE06 single point (56 atoms, 8 k-points, spin-polarised): 2.9 min on 32 vCPUs (AMD EPYC).", "Together these used 9.8 vCPU-hours.", "Its runs, timed or not, include those on its pure end members."]}}